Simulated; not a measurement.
{"formula": "ScCoZn", "space_group": "P-62m", "property": "magnetocrystalline anisotropy and orbital moments", "method": {"name": "r²SCAN with spin–orbit coupling, in the projected form, by second variation, summed by tetrahedra, without the spins' canting", "program": "dft", "known_error": "On 20 ferromagnetic metals in our tests, given their measured structures and orders, it had the measured easy direction for 16 and the anisotropy constant within a factor of two for 10, but another order can reverse its sign. r²SCAN has no unique form for spins that can tilt. On 60 random magnets with small cells, in the DFT code but with smearing, older PAW data and coarser k-meshes, the spin–orbit part in its multicollinear form, which we trust less, differed from the projected form's by a median of 21%, and had the other sign for 6."}, "notes": ["The anisotropy is for 0 K, and includes the dipolar energy. We haven't tested the orbital moments against measurements.", "The remaining notes are on the crystal's structure and ground state.", "r²SCAN puts the magnetic metals Cr, Fe and Co too low in energy beside many of their compounds, so one that has been made can seem unstable, most of all where that element is among its competing phases.", "r²SCAN can give a metal moments that are too large, or that the real one lacks, and can choose the wrong order."], "values": {"anisotropy_constant_MJ_per_m3": 1.34, "anisotropy_energy_meV_per_magnetic_atom": 0.38, "easy_axis": "c", "direction_is_clear_of_the_k_point_error": true, "spin_magnetisation_T": 0.07, "orbital_moments_μB": {"spins along c": {"Sc": -0.002, "Co1": 0.048, "Co2": 0.087}, "spins along a": {"Sc": -0.005, "Co1": 0.049, "Co2": 0.061}}}, "structure": {"cell": {"a": 6.759, "c": 3.492}, "sites": [["Sc", "3f", 0.401, 0, 0], ["Co", "1a", 0, 0, 0], ["Co", "2d", "1/3", "2/3", 0.5], ["Zn", "3g", 0.7443, 0, 0.5]], "relaxed_in": "r²SCAN", "starting_structure": "a calculated one from the Open Quantum Materials Database"}, "ground_state": {"method": "r²SCAN", "program": "dft", "energy_above_hull_meV_per_atom": 142, "magnetic_order": "ferrimagnetic"}, "notes_on_the_results": {"notes": ["In the calculated order, spins are parallel out to 3.90 Å, and opposed in all of the Co1–Co2 pairs at 4.28 Å and in none of the Co2–Co2 pairs at 5.24 Å. An element's sites are numbered as they come in the structure. The real crystal's pattern can be another.", "Spin–orbit coupling is added to the collinear state by second variation. In r²SCAN the spin moments within atomic spheres are Sc −0.12, Co1 −0.97, Co2 1.27 μB.", "The easy axis is c. Spins at right angles to it, along a, cost 0.384 meV per magnetic atom more, so K = 1.34 MJ/m³, to within about 0.08 from the k-points and how they are summed.", "In meV per magnetic atom, the energy along a less that along c is made of +0.339 from spin–orbit coupling in second variation with smearing, +0.044 from removing the smearing and +0.001 from the dipolar fields between the atoms (without a sample's shape). Half the change in each element's spin–orbit energy is Sc +0.000, Co +0.293, Zn +0.039. That splits what two elements cause together equally between them, and would add up to the first part if second order were exact.", "Orbital moments are means over a site's atoms, projected on orthogonalised (Löwdin) atomic orbitals, in second variation, and positive where parallel to the atom's spin.", "The anisotropy field 2|K|/M would be 46.3 T and the hardness 17.89, but no field, magnetic hardness or energy product is given as a value where μ₀M is under 0.2 T.", "The dipolar part is summed over the spin density of the run without spin–orbit coupling. It leaves out each atom's field on itself, taking an atom to be all the points that lie nearest to it. With touching spheres as the atoms, it would be −0.001 meV per magnetic atom, in place of +0.001.", "In its projected form, r²SCAN sees the spin density only along the direction that is being tested, so a tilt of the spins away from that direction has no exchange field. Symmetry lets the spins cant when they lie along some of these directions. The projected form leaves out the energy of that canting, which can exceed the whole anisotropy, and reverse its sign.", "The finest k-mesh has 10,692 points. The directions' energies are summed on it by tetrahedra, which have no smearing but converge more slowly with the k-mesh. The density, the spin and orbital moments and the elements' shares have a Gaussian smearing of 0.1 eV. The PAW data and the cutoff, of 561 eV, are the defaults of the DFT code."]}, "run_times": {"this_property": ["r²SCAN single point (9 atoms, 396 k-points, spin-polarised): 68 s on 4 vCPUs (Intel Xeon).", "NumPy and SciPy, dipolar sum over the spin density: 9 s on 4 vCPUs (Intel Xeon).", "r²SCAN single point with force-theorem magnetic anisotropy, continued from the converged state, 2 runs (9 atoms, 396 k-points, spin-polarised): 8.2 min (3,168-point k-mesh for the non-self-consistent bands) and 17 min (10,692-point k-mesh for the non-self-consistent bands) on 4 vCPUs (Intel Xeon).", "Together these used 1.8 vCPU-hours."]}}